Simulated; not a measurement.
{"material": "amorphous Bi₄₈Ta₃₅Pb₁₇ oxide", "family": "optical oxide films and glasses", "design": {"base": "Bi", "second": "Pb", "second_percent": 17, "third": "Ta", "third_percent": 35, "fourth": null, "fourth_percent": 0}, "nominal_atomic_percent": {"Bi": 17.36, "O": 63.83, "Pb": 6.15, "Ta": 12.66}, "method": "One cell of this glass, which learned potentials quenched from the melt and DFT then relaxed. One cell's values scatter about the glass's. Springs kept the hot anions from pairing. So fast a quench leaves more disorder than a real glass has, and the composition may really crystallise or unmix. VASP then calculated the cells in r²SCAN+rVV10 at one k-point, without spin. A cell counts as relaxed if no force is over 0.15 eV/Å. A learned potential proposes how the ions follow a strain or a field, and directions in which it slides are pinned. That can leave one cell's modulus a fifth too high. The moduli are Voigt's averages, an upper bound. Neighbours are counted within 1.32 times the cation's usual distance to its three nearest anions, and their means are over the cations. The mean bond length averages each kind of bond's median. The formation energy is from the elements' crystals and molecules, whose runs had their own cutoff and k-meshes, with no correction. The electrons' responses are plain r²SCAN's. ε∞ and the Born charges are from our DFT code, by perturbation theory on a 3×3×3 mesh, and the ions' part of κ from its r²SCAN+rVV10 forces at one k-point. For the charges and the ions' part, our DFT code first relaxed each cell's atoms and volume again, in r²SCAN+rVV10. ε∞, the other values and any relaxed structure shown are of the cells as VASP had relaxed them. The spectrum is VASP's, of independent electrons on a 2×2×2 mesh, with the empty bands raised by HSE06's shift. Tauc's line is fitted where α is 30,000 to 200,000 per cm, and no gap is given where it ends well below the cells' lowest transitions. The index is at 633 nm, from our DFT code's ε∞, with that spectrum's dispersion.", "check_against_measurements": {"summary": "Against measurements on dense films and bulk glasses of oxides and oxynitrides, this method's mean error, and its root-mean-square error in a change, were: density 1% low and 5% (45 cases); Young's modulus 18% low and 21% (29 cases); index 1% high and 3% (34 cases); dielectric constant κ 3% low and 37% (76 cases); Tauc gap 13% low and 23% (31 cases, and 1 with no value). Over amorphous materials of all sorts, they were 1% high and 2% for 50 bond lengths, and 1% high and 13% for 53 coordination numbers. No formation energy or thermal conductivity was compared. Those cases had ε∞, the Born charges and the forces from VASP, so the index and κ with our DFT code's haven't been compared with measurements.", "properties": {"density": {"bar": "met", "least_change_taken_as_resolved": "12%"}, "Young's modulus": {"bar": "missed, with an error in a change of 21% (23% among films), against a bar of 11% and 64% for predicting no change", "least_change_taken_as_resolved": "26%"}, "refractive index": {"bar": "missed, with an error in a change of 4.1% among films, against a bar of 3.5% and 19% for predicting no change", "least_change_taken_as_resolved": "7%"}, "dielectric constant κ": {"bar": "missed, with an error in a change of 37% (45% among films), against a bar of 15% and 90% for predicting no change", "least_change_taken_as_resolved": "57%"}, "Tauc gap": {"bar": "missed, with an error in a change of 23%, against a bar of 9% and 39% for predicting no change", "least_change_taken_as_resolved": "26%"}, "mean bond length": {"bar": "missed, with an error in a change of 2.7% among films, against a bar of 2% and 22% for predicting no change", "least_change_taken_as_resolved": "4%"}, "mean coordination number": {"bar": "missed, with an error in a change of 13% (15% among films), against a bar of 10% and 69% for predicting no change", "least_change_taken_as_resolved": "17%"}}}, "atoms_in_the_cell": {"Bi": 17, "O": 64, "Pb": 6, "Ta": 13}, "density_g_per_cm3": 8.598, "mean_coordination": 5.5, "mean_bond_length_angstrom": 2.225, "formation_energy_ev_per_atom": -2.121, "static_dielectric_constant": 25.427, "refractive_index": 2.315, "tauc_gap_ev": 3.449, "electronic_dielectric_constant": 5.034, "hse06_gap_between_levels_at_gamma_ev": 3.672, "failures": ["It gave no elastic constants. They came out unstable, which this method's noise can cause."], "structure_from_the_learned_potential": {"cubic_cell_side_angstrom": 11.857, "positions_angstrom": {"Bi": [[6.069, 0.249, 7.306], [7.453, 9.594, 4.87], [4.519, 5.188, 4.52], [2.375, 6.774, 8.824], [0.459, 1.681, 2.934], [3.695, 1.804, 0.188], [5.389, 10.125, 1.706], [4.369, 8.526, 6.384], [11.532, 4.856, 0.176], [9.525, 11.159, 9.04], [3.646, 10.333, 9.887], [1.063, 11.421, 7.708], [8.176, 4.847, 2.607], [1.709, 7.593, 2.396], [7.463, 5.859, 6.17], [9.133, 0.567, 5.486], [5.273, 4.356, 8.518]], "O": [[10.684, 4.893, 10.017], [0.753, 1.755, 9.262], [5.794, 9.49, 11.372], [7.093, 11.08, 0.953], [11.236, 4.04, 2.269], [6.399, 2.693, 8.977], [7.128, 5.544, 8.539], [9.689, 5.934, 7.9], [10.855, 9.015, 0.114], [1.249, 10.508, 2.763], [0.93, 5.953, 3.525], [7.537, 0.495, 9.18], [1.527, 9.588, 8.973], [2.996, 0.01, 8.435], [10.734, 9.627, 2.721], [3.924, 6.125, 10.411], [10.605, 8.898, 9.103], [4.092, 8.424, 8.531], [8.155, 3.997, 10.846], [8.037, 11.19, 6.854], [3.519, 2.598, 10.11], [5.217, 0.231, 2.918], [11.583, 11.154, 10.172], [7.377, 1.309, 11.484], [1.87, 4.296, 8.556], [11.399, 2.784, 11.745], [6.455, 9.036, 3.091], [3.936, 2.769, 7.338], [1.375, 9.754, 0.045], [5.64, 4.76, 6.349], [1.842, 4.481, 0.087], [9.498, 4.844, 4.349], [7.049, 1.588, 5.635], [8.573, 6.917, 10.617], [4.676, 4.025, 0.59], [9.304, 6.397, 1.83], [3.088, 6.499, 6.347], [0.074, 5.483, 5.777], [4.808, 3.044, 4.146], [2.28, 1.313, 4.034], [4.425, 0.896, 5.445], [10.315, 10.409, 5.637], [5.679, 10.343, 5.843], [4.804, 0.167, 11.211], [11.2, 0.255, 3.919], [0.833, 7.57, 7.169], [1.357, 10.699, 5.626], [11.253, 0.124, 0.855], [9.008, 3.297, 8.456], [2.686, 4.075, 5.101], [8.225, 10.203, 10.409], [0.247, 8.322, 4.72], [1.733, 0.957, 11.67], [2.744, 7.745, 4.165], [6.798, 5.634, 4.013], [11.766, 2.923, 4.62], [1.714, 1.767, 6.787], [3.382, 6.586, 1.587], [7.971, 11.54, 3.972], [7.242, 2.283, 2.866], [6.267, 7.633, 6.316], [5.69, 10.64, 9.114], [0.94, 7.324, 10.418], [9.844, 1.245, 10.165]], "Pb": [[3.305, 11.071, 4.228], [10.435, 7.911, 7.089], [8.519, 0.835, 1.631], [11.154, 4.043, 7.862], [8.742, 8.236, 0.783], [6.592, 8.369, 9.579]], "Ta": [[6.683, 11.417, 10.835], [11.336, 4.631, 4.052], [6.005, 1.563, 4.035], [1.387, 6.873, 5.472], [3.072, 2.31, 5.533], [11.832, 1.146, 10.962], [11.702, 10.216, 4.408], [0.212, 9.065, 10.313], [2.418, 2.558, 8.586], [8.112, 2.367, 9.829], [8.824, 5.403, 9.6], [3.485, 5.328, 0.179], [0.001, 10.281, 1.285]]}}, "structure_relaxed_by_dft": {"cubic_cell_side_angstrom": 11.643, "positions_angstrom": {"Bi": [[5.776, 0.224, 7.255], [7.36, 9.466, 4.845], [4.359, 5.187, 4.176], [2.093, 6.715, 8.518], [0.36, 1.716, 2.678], [3.555, 1.677, 0.251], [5.199, 9.83, 1.717], [4.743, 7.867, 6.234], [0.304, 4.76, 11.557], [9.281, 10.817, 8.802], [3.619, 9.889, 9.743], [1.014, 11.226, 7.585], [7.344, 4.596, 2.195], [1.718, 7.728, 2.232], [7.426, 5.388, 6.114], [8.89, 0.858, 5.472], [5.056, 4.469, 8.503]], "O": [[10.608, 4.852, 9.697], [0.727, 1.612, 9.112], [5.609, 9.196, 11.221], [6.99, 10.745, 1.02], [0.618, 3.839, 2.015], [6.154, 2.706, 8.865], [6.985, 5.398, 8.395], [9.328, 5.782, 7.635], [10.459, 8.813, 0.152], [1.106, 10.367, 2.733], [1.139, 5.98, 3.337], [7.304, 0.435, 9.028], [1.414, 8.957, 8.695], [2.978, 11.466, 8.302], [10.459, 9.291, 2.798], [5.273, 6.027, 10.61], [10.219, 8.594, 8.987], [4.215, 8.055, 8.293], [8.017, 3.839, 10.768], [7.78, 11.076, 6.672], [3.481, 2.411, 9.928], [5.125, 0.351, 2.764], [11.392, 10.836, 9.877], [7.06, 1.267, 11.328], [1.737, 4.227, 8.48], [11.012, 2.708, 11.532], [6.207, 8.739, 3.203], [3.828, 2.784, 7.184], [1.2, 9.542, 0.076], [5.226, 5.271, 6.322], [2.763, 4.735, 11.531], [9.157, 4.987, 3.345], [6.864, 1.862, 5.695], [8.498, 6.603, 10.619], [5.005, 4.728, 1.768], [10.762, 5.884, 1.445], [2.723, 6.596, 6.37], [11.283, 5.463, 5.099], [4.587, 3.067, 4.208], [2.139, 1.405, 3.921], [4.369, 0.876, 5.291], [10.228, 10.425, 5.902], [5.488, 9.983, 5.862], [4.534, 11.579, 11.198], [10.639, 0.215, 3.79], [0.375, 6.626, 7.183], [1.317, 10.647, 5.45], [10.751, 0.064, 0.769], [8.828, 3.224, 8.358], [2.36, 4.116, 5.095], [8.089, 9.988, 10.339], [0.106, 8.251, 4.968], [1.586, 0.953, 0.021], [2.601, 7.847, 4.14], [6.507, 5.393, 3.944], [10.879, 2.992, 3.978], [1.637, 1.672, 6.689], [3.595, 7.313, 1.283], [7.523, 0.099, 3.951], [6.97, 2.601, 2.843], [7.01, 7.513, 6.219], [5.553, 10.411, 9.018], [0.7, 7.032, 10.459], [9.593, 1.108, 9.96]], "Pb": [[3.219, 10.789, 4.166], [10.012, 7.78, 6.889], [8.29, 0.838, 1.671], [11.064, 4.236, 7.301], [9.053, 7.383, 1.107], [6.59, 7.851, 9.577]], "Ta": [[6.536, 11.085, 10.703], [11.043, 4.778, 3.265], [5.874, 1.533, 4.045], [1.189, 6.725, 5.22], [2.949, 2.394, 5.364], [11.46, 1.1, 10.758], [11.355, 10.188, 4.433], [0.08, 8.77, 10.147], [2.355, 2.503, 8.435], [7.847, 2.269, 9.658], [8.775, 5.139, 9.471], [4.179, 5.728, 0.43], [11.451, 10.067, 1.3]]}}, "run_times": ["r²SCAN response to a field in our DFT code, 8 runs (99 to 100 atoms): 44 to 67 s each on one H100.", "r²SCAN+rVV10 relaxation in our DFT code, 4 runs (99 to 100 atoms): 181 to 386 s each on 8 vCPUs (Intel Xeon).", "r²SCAN+rVV10 force constants in our DFT code, along moves proposed by the learned potential PET-MAD-S 1.6, 4 runs (99 to 100 atoms): 171 to 302 s each on 8 vCPUs (AMD EPYC, Intel Xeon)."]}